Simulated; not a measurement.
{"formula": "CsRbCuF6", "space_group": "C2", "property": "band gap", "method": {"name": "HSE06, without phonons or spin–orbit coupling", "program": "dft", "known_error": "In our tests on 44 magnetic insulators of 3d metals, HSE06 missed the measured gap, mostly an edge of absorption, by 0.7 eV on average, and was usually too wide."}, "notes": ["HSE06 can hold up moments and open a false gap in a compound of more than divalent copper that is really a metal.", "Coordinates of k are in the reciprocal axes of the conventional cell.", "The remaining notes are on the crystal's structure and ground state.", "r²SCAN can choose the wrong magnetic order, or give one to a crystal that really has none."], "caution": "The crystal's structure or ground state is in some doubt; see the notes after the results.", "structure": {"cell": {"a": 6.405, "b": 11.04, "c": 5.537, "beta": 91.25}, "sites": [["Cs", "2a", 0, 0, 0], ["Rb", "2b", 0, 0.6604, 0.5], ["Cu", "2b", 0, 0.3271, 0.5], ["F", "4c", 0.1232, 0.2068, 0.6908], ["F", "4c", 0.1304, 0.4455, 0.6888], ["F", "4c", 0.2165, 0.3284, 0.3103]], "relaxed_in": "r²SCAN", "starting_structure": "a calculated one from the Alexandria database"}, "values": {"band_gap_eV": 2.02, "gap_type": "direct", "valence_top_at": "zone-boundary point k = (0, 1, 0)", "conduction_bottom_at": "zone-boundary point k = (0, 1, 0)", "least_direct_gap_eV": 2.02, "sizes_of_the_largest_moments_within_atomic_spheres_μB": {"Cu": 0.53, "F": 0.13}}, "ground_state": {"method": "r²SCAN", "program": "dft", "energy_above_hull_meV_per_atom": 91, "band_gap_eV": 0.38, "magnetic_order": "ferromagnetic", "kind_of_order_is_decided_in_this_method": false}, "notes_on_the_results": {"notes": ["Both edges belong to the majority spin.", "The valence bands are as high at Γ, to within 0.01 eV.", "The remaining notes are on the crystal's structure and ground state.", "The crystal's relaxation began in space group P312 with 9 atoms in the primitive cell, and didn't keep that symmetry.", "The magnetic order is undecided, since the lowest states are too close to rank with confidence."]}, "run_times": {"this_property": ["HSE06 single point with band energies (9 atoms, 48 k-points, bands at 5 k-points, spin-polarised): 51 s on 16 vCPUs (Intel Xeon)."]}}